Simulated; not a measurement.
{"formula": "Ca2Bi2O5", "space_group": "P-1", "property": "Seebeck coefficient against doping and temperature", "of": {"carriers": "holes"}, "method": {"name": "Boltzmann equation at a constant relaxation time, on HSE06's bands without spin–orbit coupling, as our own script fitted them to its levels and r²SCAN's", "program": "The DFT code and BoltzTraP2 26.3.1", "known_error": "In our only tests with gaps over 1 eV in r²SCAN, on three oxides and TiCoSb, whose gaps reach 2.2 eV, it fell short of all 14 measured coefficients, typically by a third. Those tests were with spin–orbit coupling. Our checks add no k-points between the lines that a note describes, so a value can occasionally be off by several times what they show, above all where many bands cross near an edge, as in a supercell."}, "notes": ["Each mass is that of one parabolic band with as many holes and the same conductivity or Seebeck coefficient.", "The values without an axis are for grains of all orientations side by side. In so low a symmetry the axes are the conductivity's principal ones, which are found anew at each doping and temperature.", "While one sign of carrier conducts, the coefficient depends on how the relaxation time changes with energy, and not on its length. The second set of values has scattering in proportion to the density of states, which in doped crystals missed measurements by more, nearly always falling short, and sometimes had the wrong sign.", "The highest power factor is sought among the dopings of 10¹⁷ to 10²¹ per cm³ that give the coefficient the carriers' own sign, and leave the Fermi level within 0.5 eV of the gap.", "Doping only moves the Fermi level in the static crystal's bands, which is crude at 10²¹ per cm³. Phonon drag and polarons are left out, and whether the crystal can be so doped or so heated isn't calculated."], "caution": "Some of these results are doubtful; see the notes after them.", "values": {"net_doping_per_cm3": [1e+18, 1e+19, 1e+20, 1e+21], "seebeck_coefficient_microvolt_per_K": {"300 K": [664, 466, 271, 92], "600 K": [729, 530, 332, 135], "900 K": [756, 557, 359, 158]}, "seebeck_coefficient_with_scattering_by_density_of_states_microvolt_per_K": {"300 K": [609, 411, 218, 61], "600 K": [700, 502, 305, 120], "900 K": [742, 544, 346, 152]}, "seebeck_coefficient_by_axis_microvolt_per_K": {"best conducting": {"300 K": [651, 453, 257, 79], "600 K": [723, 525, 327, 136], "900 K": [756, 558, 360, 162]}, "second": {"300 K": [694, 496, 304, 120], "600 K": [746, 548, 349, 143], "900 K": [762, 563, 364, 158]}, "third": {"300 K": [661, 463, 262, 74], "600 K": [715, 516, 318, 119], "900 K": [743, 545, 346, 146]}}, "conductivity_over_relaxation_time_1e18_per_ohm_m_s": {"300 K": [0.0067, 0.066, 0.64, 4.5], "600 K": [0.004, 0.04, 0.39, 3.2], "900 K": [0.0029, 0.029, 0.29, 2.5]}, "conductivity_over_relaxation_time_by_axis_1e18_per_ohm_m_s": {"best conducting": {"300 K": [0.01, 0.1, 0.97, 6.1], "600 K": [0.0058, 0.057, 0.56, 4.4], "900 K": [0.0041, 0.041, 0.4, 3.5]}, "second": {"300 K": [0.0051, 0.051, 0.51, 4.7], "600 K": [0.0039, 0.039, 0.38, 3.4], "900 K": [0.003, 0.03, 0.29, 2.6]}, "third": {"300 K": [0.0045, 0.045, 0.43, 2.7], "600 K": [0.0025, 0.025, 0.24, 1.8], "900 K": [0.0017, 0.017, 0.16, 1.3]}}, "fermi_level_below_the_valence_band_top_eV": {"300 K": [-0.14, -0.08, -0.02, 0.06], "600 K": [-0.35, -0.23, -0.11, 0.03], "900 K": [-0.57, -0.39, -0.21, -0.01]}, "conductivity_mass_in_electron_masses": {"300 K": [4.2, 4.2, 4.4, 6.3], "600 K": [7.0, 7.0, 7.1, 8.7], "900 K": [9.6, 9.7, 9.8, 11]}, "seebeck_mass_in_electron_masses": {"300 K": [3.8, 3.8, 3.7, 3.3], "600 K": [3.1, 3.1, 3.1, 2.6], "900 K": [2.5, 2.5, 2.5, 2.2]}, "highest_power_factor_over_relaxation_time_1e10_W_per_m_K2_s": {"300 K": 5.8, "600 K": 6.8, "900 K": 6.5}, "doping_at_that_power_factor_per_cm3": {"300 K": 3e+20, "600 K": 5e+20, "900 K": 6e+20}, "seebeck_coefficient_at_that_power_factor_microvolt_per_K": {"300 K": 180, "600 K": 194, "900 K": 198}, "gap_of_these_bands_eV": 3.73}, "structure": {"cell": {"a": 10.112, "b": 10.165, "c": 10.524, "alpha": 107.45, "beta": 116.87, "gamma": 93.32}, "sites": [["Ca", "2i", 0.0232, 0.4407, 0.3368], ["Ca", "2i", 0.071, 0.6709, 0.161], ["Ca", "2i", 0.1552, 0.9101, 0.9771], ["Ca", "2i", 0.2992, 0.2841, 0.1855], ["Ca", "2i", 0.3947, 0.653, 0.4848], ["Ca", "2i", 0.3993, 0.8426, 0.8538], ["Bi", "2i", 0.0727, 0.8116, 0.5341], ["Bi", "2i", 0.189, 0.0734, 0.3326], ["Bi", "2i", 0.2507, 0.1655, 0.8215], ["Bi", "2i", 0.2926, 0.5572, 0.0138], ["Bi", "2i", 0.3484, 0.4248, 0.6478], ["Bi", "2i", 0.4793, 0.9305, 0.3051], ["O", "2i", 0.0248, 0.0636, 0.7223], ["O", "2i", 0.0722, 0.5858, 0.9231], ["O", "2i", 0.1029, 0.1203, 0.1382], ["O", "2i", 0.12, 0.4239, 0.5786], ["O", "2i", 0.1362, 0.769, 0.7366], ["O", "2i", 0.152, 0.6708, 0.4081], ["O", "2i", 0.1949, 0.3403, 0.9668], ["O", "2i", 0.2228, 0.8829, 0.22], ["O", "2i", 0.3015, 0.959, 0.6773], ["O", "2i", 0.3254, 0.4049, 0.4339], ["O", "2i", 0.3315, 0.0897, 0.9968], ["O", "2i", 0.3251, 0.606, 0.232], ["O", "2i", 0.3991, 0.8324, 0.0724], ["O", "2i", 0.4286, 0.1331, 0.3409], ["O", "2i", 0.441, 0.638, 0.7257]], "relaxed_in": "r²SCAN", "starting_structure": "a calculated one from the Materials Project"}, "ground_state": {"method": "r²SCAN", "program": "dft", "energy_above_hull_meV_per_atom": 7, "magnetic_order": "none"}, "notes_on_the_results": {"notes": ["The bands are r²SCAN's, corrected by a fit to HSE06's own levels at 48 k-points. Near the edges the fit misses a point that is left out of it by about 10 meV, on average.", "The bands have a gap of 3.73 eV, against a gap of 3.10 eV in r²SCAN.", "Within 0.3 eV of their top, the valence bands have maxima at the zone-boundary point k = (0, 0.5, −0.5) (one valley), at the zone-boundary point k = (0, 0.5, −0.5) (one valley, 0.04 eV lower), at the zone-boundary point k = (0, 0.5, 0) (one valley, 0.12 eV lower) and at the zone-boundary point k = (0, 0.5, 0) (one valley, 0.29 eV lower). Here k is in the reciprocal axes of the conventional cell. Valleys with a barrier of under 15 meV between them count as one. Where two bands cross, the interpolation can make the crossing look like a valley.", "These bands leave out spin–orbit coupling, which in so large a cell could need more than the 108 GiB of memory that we gave a run. It would change the coefficient wherever it splits or moves a band's edge. In the DFT code's r²SCAN, the bands have a gap of 3.02 eV with it, and a gap of 3.09 eV without.", "The sums count the calculated bands' states within 1.2 eV of the band edges, with BoltzTraP2's limit on the Fermi function's argument (fd._FD_XMAX) set to 60. For the second set, our script finds the mean squared velocity at each energy in bins of 0.005 meV, on up to eight randomly shifted k-meshes.", "BoltzTraP2 interpolated the bands from 1,364 k-points that symmetry leaves distinct, and misses further points near the edges by about 1 meV. The crystal's lattice planes lie up to 9.4 Å apart, so each k-point near a band edge was put on a line of 16 across the zone, at right angles to those planes. As a check, the sums were repeated with lines of half as many, and with a Fourier series that is smoother from one line to the next, each time with other random shifts. That changes the given tables of Seebeck coefficients and conductivities by 5% or less, with a coefficient's size taken as at least 86 μV/K and at most 500.", "The remaining notes are on the crystal's structure and ground state.", "Learned potentials relaxed some other structures of this formula and put them higher, and DFT didn't calculate them, so one may still be lower.", "Without spin–orbit coupling, a wide gap in r²SCAN of an oxide of Bi is typically within about 10% of the measured edge of absorption."]}, "run_times": {"this_property": ["r²SCAN single point with band energies, 5 runs (54 atoms, 18 k-points): from 19 s (bands at 6 k-points) to 66 s (bands at 63 k-points) on 16 vCPUs (AMD EPYC), summing to 4.1 min.", "Gaussian-process model of a hybrid's correction to the bands, 4 runs: 1 to 3 s each on 4 vCPUs (AMD EPYC), summing to 8 s.", "HSE06 single point with band energies, 7 runs (54 atoms, 8 k-points, bands at 6 k-points, light settings): 37 to 46 s each on 32 vCPUs (AMD EPYC), summing to 4.9 min.", "r²SCAN single point with band energies, 19 runs (54 atoms, 18 k-points): from 75 s (bands at 65 k-points) to 4.6 min (bands at 64 k-points) on 16 vCPUs (Intel Xeon), summing to 41 min.", "BoltzTraP2, band interpolation and Boltzmann transport, 3 runs (54 atoms, 31 bands): from 32 s (684 irreducible k-points) to 39 s (1,364 irreducible k-points) on 4 vCPUs (Intel Xeon), summing to 1.8 min.", "BoltzTraP2, band interpolation and search for valleys (54 atoms, 31 bands, 141 irreducible k-points): 3 s on 4 vCPUs (Intel Xeon).", "Together these used 15 vCPU-hours."]}}